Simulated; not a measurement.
{"formula": "Fe4Al13", "space_group": "C2/m", "property": "relaxed structure and formation energy", "method": {"name": "r²SCAN", "program": "dft", "known_error": "On magnetic metals in our tests, it missed measured formation enthalpies by 0.08 eV per atom and volumes by 2% on average. Its competing phases and elements may have used one too. Put on one zero, their energies agreed within 0.13 meV per atom in nine of ten, but about one magnetic run in fifty ended in another state."}, "notes": ["A learned potential took the relaxation's first steps, and DFT finished it. No distortion of lower symmetry was looked for, except any that an order of spins or orbitals brings, so the crystal may be unstable against one.", "The hull is built from a list of measured and predicted phases of these elements, in the same method. Most of those were relaxed by a learned potential and then loosely by DFT, which in a few left the potential's cell as it was.", "In our tests the cohesive energies of 22 transition metals missed by 0.4 eV per atom on average, and a compound carries its elements' errors in proportion.", "The states at the Fermi level are averaged over about 0.1 eV.", "A label such as Fe1 counts that element's sites, in the structure's order.", "A crystal with this formula and space group has been made, but this one began from another, predicted structure, and needn't have the same arrangement of atoms.", "The formation energy is relative to ferromagnetic bcc Fe and fcc Al.", "r²SCAN puts the magnetic metals Cr, Fe and Co too low in energy beside many of their compounds, so one that has been made can seem unstable, most of all where that element is among its competing phases. In our tests, the formation energies of CoSb, Co₂P, Zr₂Co, HfCo₂, FeGe, FeSi and Cr₃Si lay about 0.1 to 0.2 eV per atom above measured ones, but those of Pt's alloys with Cr or Fe (CrPt₃, FePt, FePt₃ and Fe₃Pt) lay about as far below.", "r²SCAN can give a metal moments that are too large, or that the real one lacks, and can choose the wrong order."], "values": {"formation_energy_eV_per_atom": -0.194, "energy_above_hull_meV_per_atom": 27, "cohesive_energy_eV_per_atom": 4.04, "band_gap_eV": 0.0, "states_at_fermi_level_per_eV_per_atom": 0.27, "unenhanced_sommerfeld_coefficient_mJ_per_K2_per_mol_of_atoms": 0.65, "density_g_per_cm3": 3.99, "volume_Å3_per_atom": 14.07, "magnetic_order": "antiferromagnetic", "kind_of_order_is_decided_in_this_method": true, "net_moment_μB_per_formula_unit": 0.0, "dimensions_of_bonding": 3, "is_polar": false, "nearest_neighbours_Å": {"Fe–Al": 2.37, "Al–Al": 2.51}, "neighbours": {"Fe1": "11 Al at 2.37 to 2.93 Å", "Fe2": "10 Al at 2.46 to 2.68 Å", "Al1": "8 Al (2 at 2.56, 2 at 2.61 and 4 at 2.86 Å) and 4 Fe at 2.56 Å", "Al2": "3 Fe (1 at 2.37 and 2 at 2.46 Å) and 10 Al (6 at 2.61 to 2.76 and 4 at 3.21 to 3.32 Å)", "Al3": "3 Fe (1 at 2.44 and 2 at 2.62 Å) and 7 Al at 2.56 to 2.87 Å", "Al4": "3 Fe (2 at 2.42 and 1 at 2.93 Å) and 10 Al at 2.64 to 3.23 Å", "Al5": "7 Al at 2.51 to 2.76 Å and 3 Fe at 2.57 Å", "Al6": "3 Fe (2 at 2.54 and 1 at 2.56 Å) and 10 Al at 2.69 to 3.24 Å", "Al7": "7 Al at 2.55 to 2.71 Å and 4 Fe (1 at 2.58, 1 at 2.68 and 2 at 2.74 Å)"}, "shortest_distances_of_other_pairs_Å": {"Fe–Fe": 3.13}, "lowest_mixture_of_other_formulas": [{"formula": "Fe3Al10", "space_group": "P6_3/mmc", "share_of_atoms": 0.956, "formation_energy_eV_per_atom": -0.209, "structure_is_by_analogy": true}, {"formula": "FeAl2", "space_group": "I4/mmm", "share_of_atoms": 0.044, "formation_energy_eV_per_atom": -0.251, "structure_is_by_analogy": true}], "energy_above_that_mixture_meV_per_atom": 16}, "measured": ["Measured on Al13Fe4 (monoclinic, C2/m): density 3.847 g/cm³ (single crystal).", "Measured on FeAl3.25 (alloy, C2/m): density 3.844 g/cm³ (X-ray)."], "structure": {"cell": {"a": 17.154, "b": 4.064, "c": 7.688, "beta": 116.82}, "sites": [["Fe", "4i", 0.204, 0, 0.7102], ["Fe", "4i", 0.491, 0, 0.1937], ["Al", "2a", 0, 0, 0], ["Al", "4i", 0.0878, 0, 0.7972], ["Al", "4i", 0.0926, 0, 0.3707], ["Al", "4i", 0.2494, 0, 0.3863], ["Al", "4i", 0.2941, 0, 0.0836], ["Al", "4i", 0.3692, 0, 0.8429], ["Al", "4i", 0.4155, 0, 0.4328]], "relaxed_in": "r²SCAN", "before_relaxation": {"source": "a guess, made by putting other elements into another crystal's structure, and relaxing or resizing it with learned potentials", "space_group": "C2/m", "cell": {"a": 16.992, "b": 4.073, "c": 7.572, "beta": 116.07}, "sites": [["Fe", "4i", 0.2051, 0, 0.7085], ["Fe", "4i", 0.4909, 0, 0.1914], ["Al", "2a", 0, 0, 0], ["Al", "4i", 0.0874, 0, 0.7957], ["Al", "4i", 0.0904, 0, 0.3711], ["Al", "4i", 0.2487, 0, 0.3881], ["Al", "4i", 0.2947, 0, 0.0827], ["Al", "4i", 0.3707, 0, 0.8413], ["Al", "4i", 0.4163, 0, 0.4332]]}}, "notes_on_the_results": {"notes": ["The crystal lies 27 meV per atom above another structure of this formula, one from the Materials Project in space group C2/m too but with its atoms arranged differently. That structure has a formation energy of −0.221 eV per atom and 14.1 Å³ per atom, and is listed with 51 atoms in its primitive cell. On its own mesh of k-points, that structure's gap is zero in r²SCAN.", "The relaxed crystal is itself among the listed phases.", "It has no gap, as the valence and conduction bands overlap, by at least 0.38 eV."]}, "run_times": {"relaxation_and_ground_state": ["The learned potential PET-OMat, first guess at the structure, which DFT may not use (17 atoms): 7 s on 4 vCPUs (Intel Xeon).", "r²SCAN single point, 2 runs (17 atoms, 48 k-points, spin-polarised): 23 to 25 s each on 4 vCPUs (AMD EPYC).", "r²SCAN single point, 26 runs: from 6 s (17 atoms, 200 k-points, light settings) to 88 s (34 atoms, 120 k-points, spin-polarised, light settings) on 16 vCPUs (AMD EPYC), summing to 15 min.", "r²SCAN relaxation, 6 runs (spin-polarised): from 34 s (17 atoms, 160 k-points, 6 steps) to 76 s (34 atoms, 80 k-points, 8 steps) on 16 vCPUs (AMD EPYC), summing to 5.2 min.", "r²SCAN single point, 2 runs (17 atoms, spin-polarised, light settings): 1.9 min (160 k-points) and 2.3 min (192 k-points) on 16 vCPUs (AMD EPYC).", "r²SCAN single point with band energies, 3 runs (34 atoms, 6×6×6 k-mesh, spin-polarised): from 74 s (bands at 85 k-points) to 2.6 min (bands at 260 k-points) on 16 vCPUs (AMD EPYC), summing to 5.1 min.", "Together these used 8.1 vCPU-hours."]}}